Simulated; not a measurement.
{"formula": "Mg30MnAlO32", "space_group": "P4/mmm", "property": "Bader charges", "method": {"name": "r²SCAN+U (U = 1.7 eV on Mn), with Bader's analysis of the density", "program": "our DFT code", "known_error": "In our tests on over 100 crystals, our DFT code's and VASP's mean charges of an element differed by 0.01 e in the median, and by about 0.3 e at most, in perchlorates, where our DFT code's match a calculation with all the electrons."}, "notes": ["A Bader charge is not an oxidation state: in a salt it's usually smaller, and in an alloy it also counts how the atoms share the space.", "Our own script averages the atoms' charges, and gives any maximum of the density on a bond between two like atoms of a non-metal or metalloid to those atoms.", "Electrons between the atoms, as in an electride, count as an atom's unless the density has a maximum there.", "The remaining notes are on the crystal's structure and ground state.", "r²SCAN+U can choose the wrong magnetic order, or give one to a crystal that really has none."], "caution": "The crystal's structure or ground state is in some doubt; see the notes after the results.", "values": {"mean_charges_e": {"Mg": 1.74, "Mn": 0.81, "Al": 2.57, "O": -1.74}, "mean_basin_volumes_Å3": {"Mg": 4.5, "Mn": 11.5, "Al": 3.3, "O": 14.0}}, "structure": {"cell": {"a": 8.409, "c": 8.436}, "sites": [["Mg", "1a", 0, 0, 0], ["Mg", "1b", 0, 0, 0.5], ["Mg", "2e", 0, 0.5, 0.5], ["Mg", "2f", 0, 0.5, 0], ["Mg", "4j", 0.2506, 0.2506, 0], ["Mg", "4k", 0.2499, 0.2499, 0.5], ["Mg", "8s", 0.2503, 0, 0.2492], ["Mg", "8t", 0.2513, 0.5, 0.2473], ["Mn", "1c", 0.5, 0.5, 0], ["Al", "1d", 0.5, 0.5, 0.5], ["O", "2g", 0, 0, 0.2515], ["O", "2h", 0.5, 0.5, 0.2817], ["O", "4i", 0, 0.5, 0.2544], ["O", "4l", 0.2485, 0, 0], ["O", "4m", 0.2514, 0, 0.5], ["O", "4n", 0.238, 0.5, 0], ["O", "4o", 0.2606, 0.5, 0.5], ["O", "8r", 0.2504, 0.2504, 0.2505]], "relaxed_in": "r²SCAN+U (U = 1.7 eV on Mn)", "starting_structure": "a calculated one from the Materials Project"}, "ground_state": {"method": "r²SCAN+U", "program": "our DFT code", "energy_above_hull_meV_per_atom": 54, "magnetic_order": "ferromagnetic", "kind_of_order_is_decided_in_this_method": false}, "notes_on_the_results": {"notes": ["The remaining notes are on the crystal's structure and ground state.", "The lowest calculated mixture of competing phases rests on the fitted energy of Mn, with which that metal's compounds are usually off by 0.1 eV for each of its atoms, and seldom by over 0.3. Alloys and other metal-rich compounds of Mn are left out in r²SCAN+U, and one of them might lower the mixture.", "The magnetic order is undecided, since the lowest states are too close to rank with confidence. The spins lie 8.4 Å or more apart and hardly couple, so they would be paramagnetic at all but the lowest temperatures.", "The ground state's Fermi level lies about 0.2 eV above a gap of about 1.6 eV, with 1 electron between them for every 64 atoms. A functional without exact exchange, or a high symmetry, can spread out a carrier that the real crystal traps.", "The crystal comes out as a metal with its U, which suits insulators: a U favours moments, and an order of charges or orbitals that would open a gap can be missed."]}, "run_times": {"this_property": ["Our DFT code, r²SCAN+U single point with Bader charges (64 atoms, 288 k-points, spin-polarised): 8.7 min on 16 vCPUs (AMD EPYC)."]}}